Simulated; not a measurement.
{"formula": "Mg2CdZn2Te5", "space_group": "I-4m2", "property": "second-order optical susceptibility", "method": {"name": "r²SCAN perturbation theory to third order, for the electrons at low frequency with the ions held, on the structure from r²SCAN+rVV10", "program": "The DFT code, with our own scripts for the figures over directions", "known_error": "In our tests on 17 crystals with gaps over 1.5 eV in r²SCAN, a main entry was typically 15% from the one measured with infrared light and at worst 3 times it, in NaNO₂, and small entries were far rougher."}, "notes": ["The response has local fields but no excitons, and keeps r²SCAN's own gap, which is about 1.9 eV on its k-mesh, though a mesh can miss the band edges.", "d is half of χ⁽²⁾, in Voigt's notation with x, y and z along a, b and c. Symmetry, and Kleinman's at low frequency, gives the entries that aren't listed, and all change sign in the inverted crystal.", "A powder's d is Kurtz and Perry's root mean square over orientations, which ignores phase matching. The largest d is a size, without its sign.", "Miller's ratio is the powder's d over the cube of the mean linear susceptibility.", "The values leave out spin–orbit coupling.", "The remaining notes are on the crystal's structure and ground state.", "The gap in r²SCAN+rVV10 is typically 20 to 30% too narrow, by our tests.", "With spin–orbit coupling a gap in r²SCAN+rVV10 is usually too narrow, so it needn't be nearer the real one than the gap without."], "structure": {"cell": {"a": 4.446, "c": 31.845}, "sites": [["Mg", "4e", 0, 0, 0.1979], ["Cd", "2a", 0, 0, 0], ["Zn", "4e", 0, 0, 0.4005], ["Te", "2c", 0, 0.5, 0.25], ["Te", "4f", 0, 0.5, 0.0538], ["Te", "4f", 0, 0.5, 0.6456]], "relaxed_in": "r²SCAN+rVV10", "starting_structure": "a calculated one, made by putting other elements into a structure from the Materials Project or the Crystallography Open Database and relaxing it with the learned potential PET-OMat"}, "values": {"powder_d_pm_per_V": 26.8, "largest_d_with_pump_and_harmonic_polarised_alike_pm_per_V": 36.6, "light_polarised_for_that_d": "at θ = 55° from z and φ = 0° from x", "d_pm_per_V": {"d31": -31.7}, "refractive_indices_for_light_polarised": {"across c": 2.557, "along c": 2.517}, "miller_ratio_pm_per_V": 0.164}, "ground_state": {"method": "r²SCAN+rVV10", "program": "dft", "energy_above_hull_meV_per_atom": 15, "magnetic_order": "none"}, "run_times": {"this_property": ["r²SCAN DFPT Raman tensors and χ⁽²⁾ with their ground state (10 atoms, 25 k-points, 200-point k-mesh for the density and further k-points of its own for the field's response): 4.0 min on 16 vCPUs (AMD EPYC)."]}}